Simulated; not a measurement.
{"formula": "Sc2Ru3Cu", "space_group": "R-3m", "property": "Bader charges", "method": {"name": "r²SCAN, with Bader's analysis of the density", "program": "our DFT code", "known_error": "In our tests on over 100 crystals, our DFT code's and VASP's mean charges of an element differed by 0.01 e in the median, and by about 0.3 e at most, in perchlorates, where our DFT code's match a calculation with all the electrons."}, "notes": ["A Bader charge is not an oxidation state: in a salt it's usually smaller, and in an alloy it also counts how the atoms share the space.", "Our own script averages the atoms' charges, and gives any maximum of the density on a bond between two like atoms of a non-metal or metalloid to those atoms.", "Electrons between the atoms, as in an electride, count as an atom's unless the density has a maximum there."], "caution": "The crystal's structure or ground state is in some doubt; see the notes after the results.", "values": {"mean_charges_e": {"Sc": 1.56, "Ru": -0.91, "Cu": -0.41}, "mean_basin_volumes_Å3": {"Sc": 11.0, "Ru": 19.6, "Cu": 14.1}}, "structure": {"cell": {"a": 5.128, "c": 12.475}, "sites": [["Sc", "6c", 0, 0, 0.3776], ["Ru", "9d", 0.5, 0, 0.5], ["Cu", "3a", 0, 0, 0]], "relaxed_in": "r²SCAN", "starting_structure": "a calculated one from the Alexandria database"}, "ground_state": {"method": "r²SCAN", "program": "our DFT code", "energy_above_hull_meV_per_atom": 55, "magnetic_order": "ferromagnetic", "kind_of_order_is_decided_in_this_method": false}, "notes_on_the_results": {"notes": ["The remaining notes are on the crystal's structure and ground state.", "The magnetic order is undecided, since the lowest states are too close to rank with confidence. DFT often gives a metal weak moments that the real one lacks, so this one's may not be real.", "The ground state leaves out spin–orbit coupling, which is strong on Ru, and can change or remove the moments, and with them the order and any gap."]}, "run_times": {"this_property": ["Our DFT code, r²SCAN single point with Bader charges (6 atoms, 1,024 k-points, spin-polarised): 56 s on 4 vCPUs (AMD EPYC)."]}}